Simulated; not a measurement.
{"formula": "CaMgNiH4", "space_group": "P2_13", "property": "elastic stiffness", "method": {"name": "r²SCAN, from the stresses under strains of about 1% with the atoms relaxed, at 0 K", "program": "dft", "known_error": "In our tests of r²SCAN on semiconductors and insulators without moments, the bulk modulus was typically 6% from the measured one (167 crystals), and the shear modulus 4%, mostly too high (57)."}, "notes": ["The constants are the independent ones, in Voigt's notation.", "The first three moduli are a polycrystal's, as Hill's means of Reuss's and Voigt's bounds, and they give the sound speeds and the Debye temperature. The hydrostatic bulk modulus is a single crystal's, in the limit of zero pressure. The minimum conductivity is Cahill's estimate of what vibrations alone would carry in the same solid fully disordered, at high temperature, and isn't the crystal's.", "An elastically stable crystal can still have unstable vibrations.", "The remaining notes are on the crystal's structure and ground state.", "The gap in r²SCAN is typically 20 to 30% too narrow, by our tests."], "structure": {"cell": {"a": 6.697}, "sites": [["Ca", "4a", 0.3212, 0.3212, 0.3212], ["Mg", "4a", 0.6643, 0.6643, 0.6643], ["Ni", "4a", 0.0461, 0.0461, 0.0461], ["H", "4a", 0.9103, 0.9103, 0.9103], ["H", "12b", 0.0483, 0.561, 0.2407]], "relaxed_in": "r²SCAN", "starting_structure": "a calculated one from the Materials Project"}, "values": {"bulk_modulus_GPa": 50.9, "shear_modulus_GPa": 32.6, "young_modulus_GPa": 80.6, "poisson_ratio": 0.24, "elastically_stable": true, "elastic_constants_GPa": {"C11": 92.9, "C12": 30.0, "C44": 33.4}, "density_g_per_cm3": 2.81, "hydrostatic_bulk_modulus_GPa": 50.9, "bulk_modulus_bounds_GPa": [50.9, 50.9], "shear_modulus_bounds_GPa": [32.6, 32.6], "universal_anisotropy_index": 0.01, "bulk_over_shear_modulus": 1.56, "young_moduli_along_x_y_z_GPa": [78.3, 78.3, 78.3], "linear_compressibilities_along_x_y_z_per_TPa": [6.54, 6.54, 6.54], "longitudinal_sound_speed_km_per_s": 5.8, "transverse_sound_speed_km_per_s": 3.41, "mean_sound_speed_km_per_s": 3.77, "debye_temperature_K": 510, "minimum_lattice_thermal_conductivity_W_per_m_K": 1.4}, "ground_state": {"method": "r²SCAN", "program": "dft", "energy_above_hull_meV_per_atom": 0, "magnetic_order": "none"}, "run_times": {"this_property": ["r²SCAN relaxation in a fixed cell for the elastic constants, 3 runs (28 atoms, 54 k-points): from 8 s (2 steps) to 38 s (4 steps) on 16 vCPUs (AMD EPYC), summing to 74 s."]}}